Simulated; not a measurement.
{"formula": "RbLa2AgTe4", "space_group": "Cmcm", "property": "electric field gradients and quadrupole couplings", "method": {"name": "r²SCAN+rVV10", "program": "dft", "known_error": "In our tests on 74 crystals, 83 quadrupole couplings of various elements lay typically 10% from the measured ones, and within 25% four times in five, though small ones can be far off."}, "notes": ["The gradients are for atoms at rest. Vzz is the tensor's principal value of largest size. A coupling is the size of eQVzz/h, for the isotope's tabulated quadrupole moment Q (Stone, IAEA, INDC(NDS)-0833, 2021). A site's number counts its element's sites in the structure's order.", "Spin–orbit coupling is left out, which can move the gradients at and beside Te. In our tests it moved some heavy elements' by next to nothing, and Bi's in Bi₂Se₃ by over half.", "The remaining notes are on the crystal's structure and ground state.", "r²SCAN+rVV10 puts Cu's and Ag's filled d levels too high, so such a compound's gap is typically 0.6 to 1.1 eV too narrow, and can close.", "With spin–orbit coupling a gap in r²SCAN+rVV10 is usually too narrow, so it needn't be nearer the real one than the gap without."], "caution": "Some of these results are doubtful; see the notes after them.", "structure": {"cell": {"a": 4.633, "b": 15.546, "c": 16.024}, "sites": [["Rb", "4c", 0, 0.1172, 0.25], ["Ag", "4c", 0, 0.8435, 0.25], ["La", "8f", 0, 0.3666, 0.0659], ["Te", "4a", 0, 0, 0], ["Te", "4c", 0, 0.4442, 0.25], ["Te", "8f", 0, 0.2678, 0.6113]], "relaxed_in": "r²SCAN+rVV10", "starting_structure": "a calculated one from the Alexandria database"}, "values": {"sites": {"Rb": {"Vzz_1e21_V_per_m2": 1.0, "asymmetry": 0.84, "isotope": "87Rb", "quadrupole_coupling_size_MHz": 3.23, "highest_NQR_line_MHz": 1.79}, "Ag": {"Vzz_1e21_V_per_m2": -3.16, "asymmetry": 0.81}, "La": {"Vzz_1e21_V_per_m2": 1.38, "asymmetry": 0.07, "Vzz_axis": "at 68° to its shortest bond (to Te)", "isotope": "139La", "quadrupole_coupling_size_MHz": 6.89, "highest_NQR_line_MHz": 1.48}, "Te1": {"Vzz_1e21_V_per_m2": -4.73, "asymmetry": 0.86}, "Te2": {"Vzz_1e21_V_per_m2": 15.4, "asymmetry": 0.82}, "Te3": {"Vzz_1e21_V_per_m2": 13.2, "asymmetry": 0.11}}}, "ground_state": {"method": "r²SCAN+rVV10", "program": "dft", "energy_above_hull_meV_per_atom": 4, "magnetic_order": "none"}, "notes_on_the_results": {"notes": ["Among the atoms of La, Vzz lies along 2 different directions.", "Where the asymmetry is near 1, Vzz's sign and axis say little."]}, "run_times": {"this_property": ["r²SCAN+rVV10 single point with electric field gradients (16 atoms, 80 k-points): 18 s on 16 vCPUs (Intel Xeon)."]}}